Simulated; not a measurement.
{"property": "XPS core-level shifts at a defect", "host": "zinc-blende CdTe", "formula": "CdTe", "space_group": "F-43m", "defect": "an interstitial H next to an interstitial H", "symbol": "H_i–H_i(0)", "charge": 0, "series": ["Core-level shifts of the host's atoms around an interstitial guest next to an interstitial H in zinc-blende CdTe"], "method": "Every value is calculated by DFT, and not measured, in the plane-wave PAW program VASP 6.6.1. The cell has 216 sites, on a lattice from r²SCAN in our DFT code, with one mean-value k-point, a cutoff of 320 eV and the PAW files Cd, H and Te_GW. The start is the lowest state of this charge in an earlier search of many sites, shapes and spins, in r²SCAN and HSE06. Its relaxation is in the meta-GGA r²SCAN, as a closed shell. That state's bonds, charges and core levels are used to choose at most three atoms, within 5.5 Å of the defect. On that structure, r²SCAN, the screened hybrid HSE06 and the GGA PBEsol give each one's binding energy as the difference of two total energies (ΔSCF), without and with a whole core hole. Its electron leaves the cell, the valence electrons relax, and the atoms and the other core electrons are held. The hole has no spin, and there is no spin–orbit coupling. Such an energy holds a constant of the PAW file, so only its shift is given, from a reference in the same supercell. Our own code aligns each cell with the perfect one by its far atoms' core levels, and takes out the potential of a charged defect's images, as Kumagai and Oba's point charges (Phys. Rev. B 89, 195205) in the crystal's calculated static permittivity. Bader charges are from critic2, with the smooth valence density summed in the whole density's basins, so they can differ from all-electron ones. The warm-ups start from neutral atoms' density, which in a charged cell draws a harmless warning from VASP's mixer (BRMIX).", "definitions": "A positive shift is to a higher binding energy. It's that between two peaks of one sample, with one Fermi level, in the limit of few defects. A defect that moves the Fermi level also moves all the peaks together, which isn't counted. A charged defect's own potential is counted, with no screening by free carriers or by a nearby defect of the other sign. The initial-state part is from the Kohn–Sham core level in the ground state, and the screening part is the rest, which is negative where the electrons screen the hole better than at the reference. The final state is the one that an SCF with a closed shell reached, and there are no satellites, widths or intensities. Few atoms lie beside a dilute defect, so a shift doesn't show that its peak could be seen. A small v is a vacancy.", "lab_check": "This method missed its lab check, whose mark was a mean miss of 25%. On 36 shifts of a host's atom with one or two known bonds changed, r²SCAN's mean miss was 0.63 eV, or 56% of the measured shifts' mean size (59% in HSE06 and 52% in PBEsol). Of the 34 that were measured at 0.3 eV or more, it gave 33 the right sign and 1 almost no shift, but it gave the smaller shift of Si–H in silicon the wrong sign. All are lines of O, C, Si, Ge or As, so no metal's line was checked, and none was measured at a lone defect in a bulk crystal. They are of the same bond at a surface, at an interface or in a film, where its strain, screening and charge differ. Our shift was too large in 13 of the 14 where our defect was charged (mostly O–H), and too small in 15 of the 22 where it was neutral. On 6 shifts between two forms of a guest, mostly in heavily doped or implanted samples, r²SCAN's mean miss was 2.55 eV (89%), with every sign right. Most of that miss is from two shifts in SiO₂ between forms of opposite charge, which it made about 2.5 times too large.", "known_error": "In our tests in r²SCAN, a cell about twice as large moved 35 shifts at 16 charged defects by a mean 0.02 eV (1.5% of their mean size) and at most 0.08, and 12 shifts at 6 neutral ones by a mean 0.04 eV (6%) and at most 0.15, at a deep defect in silicon. A cutoff of 600 eV with harder PAW files for the light elements moved 20 shifts by a mean 0.01 eV (0.7%). Like atoms' core levels in the perfect cells differ by up to 0.04 eV, and mostly by under 0.01, so a shift of under 0.1 eV means little. Searching 61 defects again, with three times the random moves, found a lower state at 7 of their 183 stable charges (4%).", "notes": ["H has no core level."], "lines": [{"line": "Te 3d", "atom": "Te9", "which": "of the Te at and around the defect, the one with the largest initial-state shift, which is on or near a site of its own, 3.3 Å from the nearest part of the defect", "neighbours_in_r²SCAN": "4 Cd at 2.83 to 2.86 Å", "Bader_charge_in_r²SCAN_e": -0.59, "against": "the line of Te in the perfect crystal", "shift_eV": {"r²SCAN": -0.04, "HSE06": -0.04, "PBEsol": -0.03}, "agreement_between_methods": "The three methods agree that it's within 0.1 eV of zero. They span 0.01 eV.", "parts_in_r²SCAN_eV": {"initial_state": -0.04, "screening": 0.0}, "alignment_and_images_included_in_r²SCAN_eV": 0.0, "reference_sites_in_r²SCAN": [{"neighbours": "4 Cd at 2.84 Å", "Bader_charge_e": -0.6}]}, {"line": "Cd 3d", "atom": "Cd19", "which": "of the Cd at and around the defect, the one with the largest initial-state shift, which is on or near a site of its own, 5.4 Å from the nearest part of the defect", "neighbours_in_r²SCAN": "4 Te at 2.83 to 2.84 Å", "Bader_charge_in_r²SCAN_e": 0.6, "against": "the line of Cd in the perfect crystal", "shift_eV": {"r²SCAN": -0.01, "HSE06": -0.01, "PBEsol": -0.01}, "agreement_between_methods": "The three methods agree that it's within 0.1 eV of zero. They span 0.00 eV.", "parts_in_r²SCAN_eV": {"initial_state": -0.01, "screening": 0.0}, "alignment_and_images_included_in_r²SCAN_eV": 0.0, "reference_sites_in_r²SCAN": [{"neighbours": "4 Te at 2.84 Å", "Bader_charge_e": 0.6}]}], "structure_in_r²SCAN": {"shape": "One H lies between the sites, with 1 H at 0.75 Å, 4 Cd at 2.68 to 3.12 Å and 1 Te at 2.90 Å. One H lies between the sites, with 1 H at 0.75 Å, 4 Cd at 2.69 to 3.14 Å and 1 Te at 2.91 Å. Those two atoms are 0.75 Å apart.", "largest_force_eV_per_Å": 0.01, "triplet_above_the_closed_shell_at_this_structure_and_k_point_eV": 1.67, "nearest_and_most_shifted_atoms": {"columns": "atom, x, y and z (Å from the defect's middle), Bader charge (e), and initial-state shift (eV; Cd 3d and Te 3d) from its own site in the perfect crystal, or for one of the defect's own atoms from its reference", "rows": ["H1 -0.373 -0.016 0.011 -0.04 –", "H2 0.373 0.017 -0.011 -0.04 –", "Cd3 -1.653 -1.680 1.681 +0.61 +0.00", "Cd4 1.659 1.672 1.681 +0.61 +0.00", "Cd5 1.658 -1.679 -1.670 +0.61 +0.00", "Cd6 -1.650 1.672 -1.671 +0.61 +0.00", "Te7 -3.272 -0.004 0.006 -0.60 -0.01", "Te8 3.280 -0.004 0.005 -0.60 -0.01", "Te9 0.004 3.295 0.005 -0.59 -0.04", "Te10 0.005 -0.004 -3.293 -0.59 -0.03", "Te11 0.003 -3.301 0.005 -0.59 -0.03", "Te12 0.004 -0.004 3.303 -0.59 -0.03", "Cd13 4.915 1.636 -1.634 +0.60 +0.00", "Cd14 -4.909 -1.643 -1.633 +0.60 +0.00", "Cd15 -4.909 1.636 1.644 +0.60 +0.00", "Cd16 4.916 -1.643 1.644 +0.60 +0.00", "Cd17 1.643 4.924 -1.634 +0.60 -0.01", "Cd18 -1.636 1.635 4.932 +0.60 -0.01", "Cd19 -1.636 4.924 1.644 +0.60 -0.01", "Te20 -3.295 -3.304 3.305 -0.59 +0.01"]}, "primitive_cell_Å": ["3.2787 -3.2787 0.0000", "-3.2787 0.0000 -3.2787", "3.2787 3.2787 0.0000"], "supercell_matrix": [[-3, -6, -3], [-3, 0, 3], [-3, 0, -3]], "nearest_image_Å": 19.7}, "run_times": ["r²SCAN relaxation in VASP, with core levels and a triplet's single point (218 atoms): 2,697 s on 16 vCPUs (AMD EPYC).", "r²SCAN relaxation of the perfect cell in VASP, with core levels (216 atoms): 1,719 s on 16 vCPUs (AMD EPYC).", "r²SCAN single points without a core hole and with each, in VASP, from a semilocal warm-up, 3 runs (216 to 218 atoms): 1,744 to 4,147 s each on 16 vCPUs (AMD EPYC, Intel Xeon).", "HSE06 single point without a core hole, in VASP, from a semilocal warm-up, 2 runs (216 to 218 atoms): 4,563 to 5,432 s each on 16 vCPUs (Intel Xeon).", "HSE06 single point with a core hole, in VASP, from a semilocal warm-up, 4 runs (216 to 218 atoms): 4,614 to 8,454 s each on 16 vCPUs (AMD EPYC, Intel Xeon).", "PBEsol single points without a core hole and with each, in VASP, from a semilocal warm-up, 3 runs (216 to 218 atoms): 1,318 to 1,846 s each on 16 vCPUs (AMD EPYC, Intel Xeon).", "PBEsol single point without a core hole, in VASP, from a semilocal warm-up (216 atoms): 646 s on 16 vCPUs (Intel Xeon).", "r²SCAN single point in VASP, and its Bader charges in critic2, 2 runs (216 to 218 atoms): 1,194 to 2,111 s each on 16 vCPUs (AMD EPYC, Intel Xeon)."]}